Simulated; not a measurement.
{"formula": "SrAgF4", "space_group": "I4/mcm", "property": "lattice thermal conductivity", "of": {"temperature_K": 600}, "method": {"name": "the phonons' Boltzmann equation with three-phonon, four-phonon and isotope scattering but none by spins, and wave-like tunnelling between branches, on forces from r²SCAN", "program": "The DFT code, phono3py 4.13 and FourPhonon 1.3, with our own scripts for the force constants", "known_error": "In our tests near 300 K, some in PBEsol, crystals that were too anharmonic for this method or had imaginary modes came out at 0.3 to 4 times the measured value."}, "notes": ["The crystal is taken as perfectly ordered, and any mixing of its elements on one kind of site, as in a solid solution, would usually lower the conductivity, and greatly if their masses differ widely.", "The forces are those of the antiferromagnetic state that was calculated, at 0 K. Heat that the spins carry is left out, and so is their scattering of phonons. That scattering would lower the lattice's part, above all where the spins are disordered. In our test at 300 K, MnF₂, MnO and MnTe, and NiO and Fe₂O₃ with a U, came out at 0.7 to 1.4 times their measured conductivities, but Cr₂O₃ at 3.4 times.", "Wavevectors q are in the reciprocal axes of the conventional cell.", "The remaining notes are on the crystal's structure and ground state.", "r²SCAN can choose the wrong magnetic order, or give one to a crystal that really has none."], "caution": "Some of these results are doubtful; see the notes after them.", "structure": {"cell": {"a": 5.756, "c": 11.136}, "sites": [["Ag", "4d", 0, 0.5, 0], ["Sr", "4a", 0, 0, 0.25], ["F", "16l", 0.1873, 0.6873, 0.129]], "relaxed_in": "r²SCAN", "starting_structure": "a calculated one, made by putting other elements into a structure from the Materials Project or the Crystallography Open Database and relaxing it with the learned potential PET-OMat"}, "values": {"conductivity_W_per_m_K": null}, "ground_state": {"method": "r²SCAN", "program": "dft", "energy_above_hull_meV_per_atom": 0, "magnetic_order": "antiferromagnetic"}, "notes_on_the_results": {"notes": ["Those differ slightly, which adds to the error of any difference between the runs, and can by itself fail a check.", "The conductivity isn't settled, since in displacements as large as thermal motion's at 600 K the cubic forces are 33.6% of the harmonic ones, and we trust force constants of the lattice at rest only up to 30%. The fitted force constants give no imaginary phonon.", "Its phonons' widths are on average 8.2% of their frequencies, where we trust this perturbation theory only up to 8%. The solution itself came to 1.65 W/(m K), as a mean over directions. That and the figures below may be far off, and count as no values. In our tests, crystals that were too anharmonic mostly came out at 0.4 to 0.9 times their measured conductivities, but CuI at 4 times. The force constants were fitted to the forces in 40 randomly displaced supercells, with Born charges found by perturbation theory with PBEsol+U, on the crystal as relaxed in that, with a U of 5 eV on Ag.", "By direction, the solution came to 1.52 W/(m K) in the plane of a and b, and 1.92 along c.", "The heat capacity is 2.62 MJ/(m³ K). In displacements as large as classical thermal motion's, the cubic forces are 34% of the harmonic ones. The strongest bonds set that figure, which says little of a loosely held atom. Over all the modes, most of which carry little heat, the phonons' widths are on average 8.2% of their frequencies. Four-phonon collisions make 25% of the scattering of those that carry the heat.", "Half of the heat is carried by phonons below 40 cm⁻¹, and nine tenths below 170, in a spectrum that reaches 479. Half is carried by free paths of over 17 nm, in modes that hold 0.54% of the heat capacity. Half is carried by phonons that are faster than 2.2 km/s, and half by those that live longer than 6.8 ps. These medians follow whichever modes still carry the heat, so more scattering can raise them.", "By frequency, in steps of 50 cm⁻¹ from zero, the shares of the heat are 64, 17, 7, 3, 3 and 2%, with 3% above 300. By branch, counted from the lowest at each wavevector, the first 6 carry 33, 25, 20, 1, 1 and 1%, and the other 30 together 20%.", "These are the 8 modes with the largest shares of the heat on this mesh of 810 wavevectors, each with its number of equivalent wavevectors, its frequency, speed and lifetime, and their joint share: branch 1 at q = (1/9, 0, 1/5), ×8, 20 cm⁻¹, 2.3 km/s, 42 ps, 5.8%; branch 3 at q = (1/9, 0, 0), ×4, 27 cm⁻¹, 4.2 km/s, 16 ps, 4.7%; branch 3 at q = (1/9, 0, 1/5), ×8, 40 cm⁻¹, 4.4 km/s, 6.9 ps, 3.6%; branch 1 at q = (1/9, 0, 0), ×4, 15 cm⁻¹, 2.4 km/s, 38 ps, 3.4%; branch 3 at q = (0, 0, 1/5), ×2, 29 cm⁻¹, 4.8 km/s, 18 ps, 3.1%; branch 2 at q = (1/9, 0, 1/5), ×8, 22 cm⁻¹, 2.5 km/s, 16 ps, 2.8%; branch 2 at q = (1/9, 0, 0), ×4, 16 cm⁻¹, 2.5 km/s, 24 ps, 2.4%; branch 1 at q = (1/9, 1/9, 0), ×4, 19 cm⁻¹, 2.1 km/s, 40 ps, 2.3%. The modes nearest Γ also stand for the longer waves that the mesh misses, so their shares, and those of the lowest frequencies, depend on the mesh. The four-phonon rates are sampled at random, so the lifetime and share of a mode that is scattered mostly that way can be far off.", "It would be 30% higher without four-phonon scattering, the same with one isotope of each element, and the same by relaxation times. Tunnelling between modes gives 22% of it, or 0.37 W/(m K), which is left out of the shares of the heat above. Our own correction for the longest sound waves, which phono3py's mesh samples poorly, gives 12% of the conductivity. In grains of 100 nm, whose walls scatter every phonon, it is 1.36 W/(m K), or 82% as much. That includes 0.37 W/(m K) of tunnelling, which was calculated again with the walls' scattering added to the modes' widths. Of the heat in those grains, tunnelling aside, half is carried below 47 cm⁻¹ and nine tenths below 206, and the lowest three branches carry 71%. With tunnelling, the conductivity within such a grain is 1.25 W/(m K) along a, 1.25 along b and 1.56 along c. Tunnelling isn't calculated again for the mean values without four-phonon scattering and with one isotope of each element, but is held at 0.37 W/(m K).", "By the fitted force constants, the lowest optical mode at Γ is 83 cm⁻¹, moving the atoms mostly perpendicular to c, with 82% of its kinetic energy on Ag and 16% on F; and the lowest mode of the waves that double the cell, at q = (1/2, 1/2, 0), is 58 cm⁻¹, moving the atoms mostly perpendicular to c, with 75% of its kinetic energy on Ag and 19% on Sr. A mode can be low because its atoms are heavy, so these shares needn't show which atom is held most loosely.", "At 600 K its phonons are strongly damped. Heat then also shifts their frequencies, which is left out, and can change the value by a third or more.", "A separate calculation of its harmonic spectrum, by frozen waves, found no imaginary mode at its own wavevectors.", "The remaining notes are on the crystal's structure and ground state.", "Without a U, the gap in r²SCAN of a compound with moments on an open d shell can be several times too narrow."]}, "run_times": {"this_property": ["Drawing of randomly displaced supercells: 1 s on 4 vCPUs (Intel Xeon).", "r²SCAN single point, 43 runs (spin-polarised): from 22 s (72 atoms, 6 k-points) to 92 s (120 atoms, 4 k-points) on 16 vCPUs, summing to 35 min.", "r²SCAN single point (72 atoms, 2×2×2 k-mesh, spin-polarised): 1.9 min on 16 vCPUs (AMD EPYC).", "PBEsol+U single point, 5 runs (24 atoms, spin-polarised): from 10 s (16 k-points, light settings) to 26 s (100 k-points) on 4 vCPUs (AMD EPYC), summing to 85 s.", "PBEsol+U search for the lowest filling of the orbitals, 2 runs (24 atoms, 8 k-points, spin-polarised, light settings): 14 to 22 s each on 4 vCPUs (AMD EPYC).", "PBEsol+U relaxation (24 atoms, 32 k-points, spin-polarised, 5 steps): 11 s on 16 vCPUs (AMD EPYC).", "PBEsol+U single point with band energies, 2 runs (24 atoms, 100 k-points, spin-polarised): 18 s (bands at 29 k-points) and 19 s (bands at 43 k-points) on 16 vCPUs (AMD EPYC).", "PBEsol+U DFPT permittivity and Born charges with their ground state (24 atoms, 75 k-points, further k-points of its own for the field's response, spin-polarised): 49 s on 16 vCPUs (AMD EPYC).", "phono3py and FourPhonon, phonon Boltzmann transport with three-phonon scattering and randomly sampled four-phonon processes, after a fit of force constants to given forces (12 atoms, 810 three-phonon q-points): 3.6 min on 16 vCPUs (AMD EPYC).", "Together these used 11 vCPU-hours."]}}